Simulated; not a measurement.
{"formula": "Bi2Zr2O7", "space_group": "P2_1", "property": "orbital make-up of the electronic states", "method": {"name": "r²SCAN, with Löwdin's projections of the states", "program": "our DFT code", "known_error": "In our tests on 61 crystals, our DFT code and VASP agreed within 0.05 eV on a centre and 1 point on a share nine times in ten, but another choice of orbitals often changes a share by 10 to 60% of itself, and typically moves a centre by 0.1 eV, or by 0.3 for an early metal's d and 0.7 for a metal's p."}, "notes": ["Our DFT code projects the states on free atoms' orbitals, made orthogonal by Löwdin's method, and our own script averages over energy, so counts and shares are approximate.", "A shell's centre is the mean energy of the middle 80% of its filled states, over all its element's atoms, and its marks are the means around their 10% and 90% points. Its count includes its share of the bonds, so a formally empty shell has one too.", "What a shell has below the lowest energy that is counted, as in the 2s bands of N, O and F, is left out, so its count can be short.", "Energies are from the valence-band top, and states are counted down to −12 eV, or −17 for Bi 6s. A shell may have gaps between its marks, so its centre is a mean and needn't be a level. Weight in a distant band can pull a mark far out, and the centre too.", "The shares of the highest filled and the lowest empty state are means over any states that are degenerate with them. Those within 0.3 eV can differ, since a flatter band nearby can outweigh that state.", "The rest of the states lies in shells that aren't named, such as most elements' outer s, or in no orbital, as between the atoms. Most metals' empty p shells aren't projected on, so their neighbours' counts and shares take in part of that weight.", "These states are calculated without spin–orbit coupling, which would split Bi 6p.", "The remaining notes are on the crystal's structure and ground state.", "With spin–orbit coupling a gap in r²SCAN is usually too narrow, so it needn't be nearer the real one than the gap without."], "caution": "The crystal's structure or ground state is in some doubt; see the notes after the results.", "structure": {"cell": {"a": 8.06, "b": 5.764, "c": 13.801, "beta": 98.45}, "sites": [["Bi", "2a", 0.1322, -0.0028, 0.0601], ["Bi", "2a", 0.2235, 0.5, 0.3837], ["Bi", "2a", 0.2843, 0.9825, 0.6186], ["Bi", "2a", 0.3692, 0.4319, 0.9083], ["Zr", "2a", 0.0313, 0.5054, 0.6088], ["Zr", "2a", 0.0792, 0.9879, 0.8145], ["Zr", "2a", 0.4165, 0.4851, 0.178], ["Zr", "2a", 0.477, 0.0035, 0.3883], ["O", "2a", 0.0137, 0.204, 0.6857], ["O", "2a", 0.0608, 0.8153, 0.5212], ["O", "2a", 0.0821, 0.2561, 0.9187], ["O", "2a", 0.116, 0.779, 0.9345], ["O", "2a", 0.1242, 0.732, 0.718], ["O", "2a", 0.1802, 0.4316, 0.2154], ["O", "2a", 0.2235, 0.1037, 0.3886], ["O", "2a", 0.2709, 0.4118, 0.5827], ["O", "2a", 0.3308, 0.1027, 0.8179], ["O", "2a", 0.3769, 0.7878, 0.1003], ["O", "2a", 0.4, 0.2859, 0.0529], ["O", "2a", 0.428, 0.6922, 0.3174], ["O", "2a", 0.4531, 0.8157, 0.5222], ["O", "2a", 0.4858, 0.7295, 0.7212]], "relaxed_in": "r²SCAN", "starting_structure": "a calculated one from the Alexandria database"}, "values": {"filled_shells": {"Bi 6s": {"electrons_per_atom": 1.8, "centre_eV": -7.95, "lower_mark_eV": -9.6, "upper_mark_eV": -0.7}, "Bi 6p": {"electrons_per_atom": 1.3, "centre_eV": -3.51, "lower_mark_eV": -4.6, "upper_mark_eV": -1.5}, "Zr 4d": {"electrons_per_atom": 1.7, "centre_eV": -3.24, "lower_mark_eV": -4.8, "upper_mark_eV": -1.4}, "O 2p": {"electrons_per_atom": 5.0, "centre_eV": -2.26, "lower_mark_eV": -4.3, "upper_mark_eV": -0.7}}, "shares_within_0.3_eV_of_the_valence_band_top_percent": {"O 2p": 78, "Bi 6s": 14, "Bi 6p": 3, "Zr 4d": 3, "the rest": 2}, "shares_within_0.3_eV_of_the_conduction_band_bottom_percent": {"Bi 6p": 61, "Zr 4d": 12, "O 2p": 11, "Bi 6s": 2, "the rest": 14}, "shares_of_the_highest_filled_state_percent": {"O 2p": 79, "Bi 6s": 15, "Zr 4d": 2, "Bi 6p": 2, "the rest": 3}, "shares_of_the_lowest_empty_state_percent": {"Bi 6p": 63, "O 2p": 10, "Zr 4d": 10, "Bi 6s": 3, "the rest": 14}}, "ground_state": {"method": "r²SCAN", "program": "our DFT code", "energy_above_hull_meV_per_atom": 62, "magnetic_order": "none"}, "notes_on_the_results": {"notes": ["The remaining notes are on the crystal's structure and ground state.", "Another structure of this formula, one built by analogy with a form of Bi₂Hf₂O₇, in space group C2, lies 29 meV per atom below the crystal.", "The ground state's band edges weren't searched for again with spin–orbit coupling, so its gap with that may be too wide.", "Without spin–orbit coupling, a wide gap in r²SCAN of an oxide of Bi is typically within about 10% of the measured edge of absorption."]}, "run_times": {"this_property": ["Our DFT code, r²SCAN single point with density of states (44 atoms, 60 k-points, 280-point k-mesh for the density of states): 5.6 min on 16 vCPUs (AMD EPYC)."]}}